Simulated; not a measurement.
{"formula": "Rb2NiWS4", "space_group": "Fddd", "property": "effective masses", "method": {"name": "r²SCAN+rVV10 without spin–orbit coupling or phonons, as the bare bands' conductivity masses, averaged over each edge's carriers at 300 K", "program": "The DFT code and BoltzTraP2 26.3.1", "known_error": "We have no test on the edges of a gap that may lie between d levels, whose masses depend strongly on the functional."}, "notes": ["A carrier's mass is the harmonic mean over directions.", "The distance to the next band is the least at one k-point, among the states within 0.1 eV of the edge.", "Coordinates of k are in the reciprocal axes of the conventional cell."], "caution": "Some of these results are doubtful; see the notes after them.", "values": {"electron_mass_mₑ": 1.8, "electron_masses_by_direction_mₑ": {"along a": 1.5, "along b": 1.5, "along c": 2.7}, "electron_density_of_states_mass_mₑ": 1.7, "effective_density_of_conduction_states_at_300_K_per_cm3": 5.3e+19, "conduction_bottom_at": "Γ", "distance_to_the_next_conduction_band_eV": 0.01, "hole_mass_mₑ": 2.3, "hole_masses_by_direction_mₑ": {"along c": 1.6, "along a": 2.3, "along b": 3.7}, "hole_density_of_states_mass_mₑ": 3.1, "effective_density_of_valence_states_at_300_K_per_cm3": 1.4e+20, "valence_top_at": "near k = (0.6, 0, 0)", "distance_to_the_next_valence_band_eV": 0.15}, "structure": {"origin_choice": 2, "cell": {"a": 5.319, "b": 13.351, "c": 23.355}, "sites": [["Rb", "16g", 0.125, 0.125, 0.3016], ["Ni", "8a", 0.125, 0.125, 0.125], ["W", "8b", 0.125, 0.125, 0.625], ["S", "32h", 0.1246, 0.2784, 0.8214]], "relaxed_in": "r²SCAN+rVV10", "starting_structure": "a calculated one from the Alexandria database"}, "ground_state": {"method": "r²SCAN+rVV10", "program": "dft", "energy_above_hull_meV_per_atom": 0, "magnetic_order": "none"}, "notes_on_the_results": {"notes": ["The gap of these bands, 0.84 eV, is well under HSE06's with spin–orbit coupling, 1.58, but HSE06 can overstate the gaps of such compounds, so either may be the nearer.", "The remaining notes are on the crystal's structure and ground state.", "At its size, the gap in r²SCAN+rVV10 is typically 20 to 40% too narrow, by our tests, and can be under half the real one."]}, "run_times": {"this_property": ["r²SCAN+rVV10 single point with band energies, 5 runs (16 atoms, 81 k-points): from 8 s (bands at 32 k-points) to 20 s (bands at 320 k-points) on 16 vCPUs (AMD EPYC), summing to 70 s.", "BoltzTraP2, band interpolation and Boltzmann transport (16 atoms, 7 bands, 308 irreducible k-points): 4 s on 4 vCPUs (AMD EPYC).", "Together these used 19 vCPU-minutes."]}}